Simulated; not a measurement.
{"title": "The resistivity that dilute Cd adds to Ru", "method": "Plane-wave PAW DFT in our DFT code, at 570 eV with a Fermi–Dirac smearing of 0.1 eV. In a small cell of 72 sites, r²SCAN relaxed each defect from one or more shaken starts with no symmetry, and the lowest end was searched for lower electronic and magnetic states in each functional but LAK, which is run without spin, and only where r²SCAN finds no moment. A moment that gains under 0.01 eV is dropped. That form, and up to two within 0.2 eV of it, were then relaxed with their symmetry held in a large cell of 216 sites at the crystal's own lattice, which chose between them. The resistivity is that of a lone defect in the infinite metal, to all orders in the large cell's self-consistent potential (on 4×4×4 k-points), and is averaged over its equivalent sites and orientations. One at.% is one defect for each 100 of the crystal's atoms. PBEsol, RPBE and LAK take the same structure, scaled to their own volume of the crystal. It's the cold, dilute limit, with no phonons, clusters or Kondo effect, and with no spin–orbit coupling unless that is named.", "our tests": "In our r²SCAN tests on about ten symmetric defects in six good metals, a denser mesh or a smearing of 0.04 eV changed the resistivity by at most 2%, and a cell of half the size by at most 4% (or 5% for one very weak scatterer). On 28 impurities' places, about twice as many fresh starts of the same kinds found nothing lower by more than about 0.01 eV, but other kinds of start often did. The functionals' spread is no bound on the error. Where H, B, C, N, O, F, P, S, Cl or Ar stands for a host atom, it was also searched from farther off that site. That found a lower form or pair at about one site in five, as their records say. Other guests had that search only in a few roomy hosts. About 600 of the searched sites also had a wider search in VASP, which led to a still lower form or pair at about 4% of them, so some of the rest probably have one too.", "lab check": "This method passed its lab check on elemental metals. The main method differed from the measured residual resistivities of 67 solutes and vacancies, in 12 elemental metals, by 30% on average, where our limit for passing is 35%. The 6 vacancies were off by a factor of 1.6 on average (5 too high), and the 12 solutes in cobalt by a factor of 1.6 on average (11 too low). The worst was a magnetic solute, too low by a factor of 4.9 in r²SCAN, but within a quarter in three other functionals. The main method differed from 6 less certain values, among them Ru's only two, by a factor of 2.3 on average. We found no measurement for Rh, Ir or a compound.", "host": {"formula": "Ru", "structure": "hcp", "space group": "P6_3/mmc (194)", "a, b and c in r²SCAN, Å": [2.705, 2.705, 4.264]}, "defects": [{"defect": "Cd on the Ru site", "the added resistivity in the dilute limit, in µΩ·cm per at.%, as a mean over directions": {"r²SCAN": 6.38, "PBEsol": 6.41, "RPBE": 6.48, "LAK": 6.48}, "the methods' range, as % of their mean": 2, "that resistivity along each axis, in r²SCAN": {"a": 6.92, "c": 5.31}, "that resistivity from the small cell, in r²SCAN": {"relaxed": 6.35, "with the host's atoms left on their sites": 5.87}, "the relaxed defect, in r²SCAN": {"nearest atoms' distances from it, Å (and those of their sites in the perfect crystal)": ["6 Ru at 2.72 (2.64)", "6 Ru at 2.76 (2.70)"], "largest move of a host atom, Å": 0.08, "swelling of the crystal at a fixed number of sites, Å³, from the stress": 5.2, "Bader charge, e": 0.26}, "search": {"starts": 1}}], "series": ["The resistivity of Cd in place of an atom in conductors for wiring", "The resistivity of foreign atoms on the Ru site of Ru"], "structures, in r²SCAN": {"crystal": {"primitive vectors, Å": [[2.7045, 0.0, 0.0], [-1.3523, 2.3422, 0.0], [0.0, 0.0, 4.2635]], "atoms, Å": ["Ru 0 1.5615 1.0659", "Ru 1.3523 0.7807 3.1976"], "supercell, in primitive vectors": [[3, -3, 0], [-3, -6, 0], [0, 0, -4]]}, "Cd on the Ru site": {"place in the crystal, Å": [0.0, 1.561, 1.066], "nearest atoms, from there": ["Cd 0 0 0", "Ru 0 1.592 -2.204", "Ru 0 1.592 2.204", "Ru 1.379 -0.796 -2.204", "Ru 1.379 -0.796 2.204", "Ru -1.379 -0.796 -2.204", "Ru -1.379 -0.796 2.204", "Ru 2.762 0.002 0", "Ru 1.382 2.391 0", "Ru -1.382 2.391 0", "Ru 1.379 -2.392 0", "Ru -1.379 -2.392 0", "Ru -2.762 0.002 0", "Ru 2.7 1.559 -2.133", "Ru 2.7 1.559 2.133", "Ru 0 -3.118 -2.133", "Ru 0 -3.118 2.133", "Ru -2.7 1.559 -2.133", "Ru -2.7 1.559 2.133", "Ru 0 0 4.267", "Ru 0 0 -4.267"]}}, "run_times": ["r²SCAN relaxation of the perfect crystal in our DFT code (2 atoms): 9 s on 8 vCPUs (AMD EPYC).", "r²SCAN relaxations from several starts, without symmetry, in our DFT code (72 atoms): 1,029 s on 16 vCPUs (Intel Xeon 6975P-C).", "r²SCAN search for lower electronic states in our DFT code (72 atoms): 1,684 s on 16 vCPUs (Intel Xeon).", "PBEsol stresses of the perfect crystal, for its volume, in our DFT code (2 atoms): 14 s on 8 vCPUs (AMD EPYC).", "PBEsol search for lower electronic states in our DFT code (72 atoms): 344 s on 16 vCPUs (Intel Xeon 6975P-C).", "RPBE stresses of the perfect crystal, for its volume, in our DFT code (2 atoms): 15 s on 8 vCPUs (AMD EPYC).", "RPBE search for lower electronic states in our DFT code (72 atoms): 178 s on 16 vCPUs (AMD EPYC).", "r²SCAN relaxation in our DFT code (216 atoms): 342 s on 16 vCPUs (AMD EPYC).", "r²SCAN residual resistivity in our DFT code, 3 runs (72 to 216 atoms): 182 to 719 s each on 16 vCPUs (AMD EPYC, AMD EPYC 9755, Intel Xeon).", "PBEsol residual resistivity in our DFT code (216 atoms): 698 s on 16 vCPUs (Intel Xeon).", "RPBE residual resistivity in our DFT code, in which at least one calculation stopped for want of memory: 428 s on 16 vCPUs (AMD EPYC).", "RPBE residual resistivity in our DFT code (216 atoms): 33 s on one H100.", "LAK stresses of the perfect crystal, for its volume, in our DFT code (2 atoms): 19 s on 8 vCPUs (AMD EPYC).", "LAK residual resistivity in our DFT code, in which at least one calculation stopped for want of memory: 402 s on 16 vCPUs (Intel Xeon 6975P-C).", "LAK residual resistivity in our DFT code (216 atoms): 39 s on one H100.", "r²SCAN single point on the perfect supercell in our DFT code, 2 runs (72 to 216 atoms): 18 to 61 s each on 16 vCPUs (AMD EPYC).", "PBEsol single point on the perfect supercell in our DFT code (216 atoms): 57 s on 16 vCPUs (AMD EPYC).", "RPBE single point on the perfect supercell in our DFT code (216 atoms): 56 s on 16 vCPUs (AMD EPYC).", "r²SCAN stresses of the perfect crystal, for its volume, in our DFT code (2 atoms): 17 s on 8 vCPUs (AMD EPYC)."]}